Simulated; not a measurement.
{"formula": "CaAl2O4", "space_group": "P2_1/m", "property": "pair of antisites", "of": {"defect": "Al and Ca on each other's sites", "charge": 0}, "method": {"name": "r²SCAN supercell, relaxed in a fixed cell", "program": "dft", "known_error": "It wasn't checked against measurement; in seven tests a larger cell changed it by up to 0.34 eV, and may change it by more where the two atoms aren't neighbours or leave their sites."}, "notes": ["Two nearby atoms of unlike elements, from among Al and Ca, were exchanged in a supercell of 112 atoms that repeats every 11.0 Å, and all atoms were relaxed in the fixed cell.", "Only the neutral defect was calculated, though in a crystal with a gap a charged one may cost less.", "An element's sites are numbered in the order in which the structure lists them.", "The remaining notes are on the crystal's structure and ground state.", "The gap in r²SCAN is typically 20 to 30% too narrow, by our tests."], "structure": {"cell": {"a": 5.559, "b": 3.761, "c": 7.052, "beta": 101.4}, "sites": [["Ca", "2e", 0.2313, 0.25, 0.4282], ["Al", "2e", 0.3464, 0.25, 0.8712], ["Al", "2e", 0.8442, 0.25, 0.8877], ["O", "2e", 0.0424, 0.25, 0.6969], ["O", "2e", 0.1433, 0.25, 0.0746], ["O", "2e", 0.5568, 0.25, 0.6934], ["O", "2e", 0.6421, 0.25, 0.0715]], "relaxed_in": "r²SCAN", "starting_structure": "a calculated one from the Materials Project"}, "values": {"energy_to_exchange_two_nearby_atoms_eV": 4.54}, "ground_state": {"method": "r²SCAN", "program": "dft", "energy_above_hull_meV_per_atom": 0, "magnetic_order": "none"}, "notes_on_the_results": {"notes": ["The cheapest pair is Al1–Ca (3.06 Å), whose exchange takes 4.54 eV.", "The mean distance to the atoms that were nearest to each site goes from 1.92 to 2.22 Å with Ca on Al1's site and from 2.43 to 2.28 Å with Al on Ca's site. The distances that shorten by 0.4 Å or more, to under 3.6 Å, are 2 Al–O from 2.34 to 1.83 Å, 2 Al–O from 2.47 to 1.90 Å, 2 Al–Al from 3.95 to 3.49 Å, 1 Al–O from 3.71 to 3.24 Å, 2 Al–O from 4.66 to 3.60 Å, 4 O–O from 3.29 to 2.77 Å and 4 more, which may include new bonds. Besides, 1 Al and 1 O move by 0.6 to 1.2 Å.", "The crystal's gap in r²SCAN is 5.70 eV, and the swap leaves 2.0 electrons in it, about 0.3 eV above the valence band. Its empty levels lie down to about 0.3 eV under the conduction band, and further filled levels lie up to about 0.2 eV above the valence band.", "A learned potential (PET-OMat) gave DFT its first guess. It also pushed the atoms around this pair to look for other minima, and the lowest that it reached in that way led DFT to the same energy as another starting structure. A further pair was relaxed only with that potential, which puts Al2–Ca (2.88 Å) higher, though it can misrank them."]}, "run_times": {"this_property": ["The learned potential PET-OMat, relaxations of a supercell with an antisite pair (112 atoms, 2 defect positions): 50 s on 16 vCPUs (Intel Xeon).", "r²SCAN relaxation in a fixed cell, 3 runs (112 atoms, 9 k-points): from 3.0 min (4 steps) to 5.8 min (6 steps) on 16 vCPUs (Intel Xeon), summing to 12 min.", "r²SCAN single point, 5 runs (112 atoms): from 74 s to 2.2 min (both of those: 9 k-points, spin-polarised) on 16 vCPUs, summing to 8.8 min.", "r²SCAN single point, 2 runs (14 atoms): 12 s (72 k-points) and 17 s (144 k-points) on 4 vCPUs (Intel Xeon).", "Together these used 5.8 vCPU-hours.", "Its runs, timed or not, include those on the perfect crystal."]}}